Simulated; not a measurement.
{"material": "amorphous SiO₂/largely crystalline HfO₂ with an oxide layer of 75% Be and 25% Th", "family": "dipole layers between amorphous silica and largely crystalline hafnia", "design": {"dopant": "Be", "codopant": "Th", "share": 25}, "added_cations_1e14_per_cm2": {"Be": 5.44, "Th": 1.81}, "method": "Learned potentials made this structure. NEP89 quenched the two films, and PET-MAD relaxed them, and then, with every mass set to 25 u, melted the middle of the stack at 5000 K, held it at 3200 K for 4.5 ps, cooled it to 1400 K in 9 ps and then to 100 K, and relaxed it. r²SCAN at 500 eV (PAW, Γ point, dipole correction) then relaxed it for up to 12 steps, towards 0.12 eV/Å. Atoms tagged 0 stayed where the potentials put them, and those tagged 2 moved as one body. The undoped stacks' and crystalline oxides' values were calculated beforehand in the DFT code, with the same PAW files. A threshold shift is the vacuum step of a blank, which is the same stack with a layer of HfO₂, less this stack's.", "check_against_measurements": "This method missed its check: for six elements, differences between mean shifts were 0.32 V off, where 0.25 was allowed and predicting no change gives 0.44. That supports a large change's direction, and not its size. The other quantities are unchecked. No measured shift was compared for Be. No measured shift was compared for Th.", "limits": "There is no silicon channel, gate metal or fixed charge, and the layer was put at the interface by hand. The potentials have no explicit long-range electrostatics. PET-MAD's energies favour large dipoles more than r²SCAN's do, so it probably exaggerates differences between layers. The slab's free faces can set its gap. The melt's height is fixed by an assumed volume for each oxide, which the added thickness mostly repeats.", "note": "This is one small glass. Its step scatters from glass to glass by 0.6 to 1.2 V, depending on the layer, so only the mean of many is a prediction. A state's shares are as the DFT code divides it among the atoms, and another division would give other shares.", "zero_of_the_shifts": "The blank only adds HfO₂ to HfO₂, which should shift nothing, yet its vacuum step lies 0.26 ± 0.05 V from that of the stack with no layer, for an unknown cause. So the zero of these shifts is unsure by about that much, and those from the blank were mostly more negative than the measured ones. This layer's mean shift is negative from the blank and positive from the stack with no layer, so the calculation doesn't show which way it moves a threshold.", "threshold_shift_of_all_cells_V": {"mean": -0.109, "standard_error": 0.065, "cells": 127, "mean_from_the_stack_with_no_layer": 0.157}, "r2SCAN": {"vacuum_step_hafnia_less_silica_eV": -1.722, "slab_gap_eV": 4.165, "highest_filled_state_shares": {"Si": 0.0, "O": 0.93, "Hf": 0.05, "Be": 0.0, "Th": 0.01}, "lowest_empty_state_shares": {"Si": 0.0, "O": 0.4, "Hf": 0.6, "Be": 0.0, "Th": 0.0}, "threshold_shift_V": -0.211, "largest_force_left_eV_per_angstrom": 0.12, "dopants": {"Be": {"effective_coordination_number": 3.0, "oxygen_bond_angstrom": 1.568, "share_of_its_oxygens_on_Si": 0.44, "share_of_its_oxygens_on_Hf": 0.56}, "Th": {"effective_coordination_number": 5.97, "oxygen_bond_angstrom": 2.358, "share_of_its_oxygens_on_Si": 0.36, "share_of_its_oxygens_on_Hf": 0.57}}, "Si_O_Si_bridges": 43, "oxygens_on_one_Si": 11, "O_O_bonds": 0}, "structure_from_the_learned_potentials": {"cell_angstrom": [10.5, 10.5, 28.0], "elements": "Si O O O O Si Si O O O Si O Si O O Si Si O Si Si O O O O O O O Si O O Si O O O O O O O Si O Si Si O O Si O Si O O O O Si O O O O Si O O O Si O O Si O O Si O O Si Si Si O Hf Hf O O O O O O O O Hf O Hf O O O O O Hf O Hf O Hf O O O O O Hf Hf O O Hf Hf O O O O O Hf Hf O O O O Hf Hf O O O O Hf Hf O O O O Hf Hf O O Hf Hf O Hf Hf O O O Hf O O O O O O Be Be Be Be O O O Be O Th O Th Be", "tags": "000001011011011100101010101100101100001101100101011011011110000110100100221222121111112221212121122121112212111222111122122112111222222112212211111111111111111111", "positions_angstrom": [[2.89, 8.423, 5.722], [7.888, 6.806, 6.07], [8.286, 2.009, 7.048], [9.665, 8.575, 5.574], [4.387, 8.602, 5.146], [7.619, 4.605, 15.602], [6.776, 9.222, 8.603], [3.772, 2.613, 10.01], [0.806, 3.11, 14.731], [8.072, 8.752, 7.739], [1.966, 10.42, 12.057], [0.103, 5.672, 10.27], [1.938, 3.24, 6.789], [7.407, 10.431, 9.479], [3.97, 6.804, 15.579], [9.046, 5.783, 9.856], [1.843, 8.073, 8.263], [3.144, 2.26, 6.309], [7.292, 9.892, 13.33], [1.388, 6.0, 6.263], [6.263, 1.955, 10.368], [4.971, 0.527, 5.556], [3.074, 9.193, 11.876], [1.742, 9.541, 5.364], [8.162, 4.589, 10.501], [8.966, 5.626, 8.258], [8.538, 7.209, 10.462], [6.764, 4.625, 11.338], [0.643, 9.047, 7.722], [0.4, 2.81, 6.484], [0.086, 1.371, 10.142], [2.182, 4.626, 6.026], [6.56, 6.185, 11.754], [0.432, 4.791, 12.765], [7.006, 9.18, 5.311], [5.868, 2.868, 6.001], [1.496, 6.551, 7.795], [10.315, 5.756, 5.966], [2.896, 7.75, 11.187], [6.274, 8.18, 9.776], [8.16, 8.385, 6.145], [7.557, 0.996, 10.665], [8.689, 9.766, 14.115], [10.125, 0.452, 6.094], [8.85, 5.644, 6.635], [0.99, 2.659, 10.542], [0.329, 9.528, 6.184], [2.197, 8.1, 9.786], [4.987, 1.571, 8.06], [0.995, 0.161, 10.736], [1.584, 7.06, 12.053], [9.874, 1.693, 7.066], [9.088, 1.502, 10.762], [6.748, 3.538, 12.503], [2.157, 7.042, 5.286], [7.086, 8.602, 12.34], [7.066, 7.577, 11.098], [2.427, 4.742, 10.832], [5.979, 10.347, 14.225], [5.635, 9.435, 7.476], [4.702, 1.822, 6.468], [6.578, 3.609, 8.362], [3.113, 8.473, 7.339], [1.065, 5.505, 11.539], [0.898, 9.654, 13.073], [1.97, 3.516, 8.374], [2.315, 3.336, 9.922], [10.328, 1.296, 8.55], [8.047, 4.34, 6.17], [5.377, 2.797, 9.252], [7.188, 3.207, 6.892], [5.518, 9.542, 5.863], [3.435, 2.062, 21.026], [10.434, 0.591, 22.419], [0.075, 9.845, 15.079], [6.93, 2.061, 21.031], [5.179, 4.548, 22.796], [5.185, 6.99, 22.847], [5.067, 8.609, 19.147], [5.186, 9.798, 22.792], [1.576, 0.654, 18.529], [10.061, 8.994, 16.894], [8.737, 8.623, 19.185], [3.699, 10.385, 18.696], [6.925, 8.275, 17.286], [10.285, 4.663, 18.736], [10.431, 4.589, 20.839], [10.429, 7.312, 21.034], [10.44, 9.84, 20.835], [8.547, 3.433, 14.986], [1.687, 9.795, 22.79], [8.808, 7.344, 17.435], [3.432, 4.59, 20.84], [3.594, 4.725, 18.605], [10.432, 2.064, 21.033], [6.875, 4.58, 18.798], [1.548, 8.55, 19.145], [3.433, 7.31, 21.036], [8.68, 4.549, 22.794], [3.066, 6.658, 18.159], [6.937, 7.308, 21.028], [5.163, 0.713, 15.918], [4.207, 4.75, 14.927], [1.735, 3.856, 19.03], [1.687, 1.737, 22.842], [3.435, 0.591, 22.417], [6.944, 9.928, 18.656], [8.678, 6.993, 22.854], [4.338, 9.524, 16.859], [1.681, 0.308, 15.555], [3.8, 1.412, 17.294], [3.439, 9.835, 20.836], [6.933, 5.842, 22.423], [8.681, 3.179, 21.321], [5.157, 3.538, 19.235], [8.803, 0.615, 18.575], [8.482, 5.867, 18.772], [8.421, 5.961, 16.027], [6.932, 0.593, 22.422], [8.682, 8.428, 21.318], [8.593, 3.311, 19.188], [1.68, 4.545, 22.795], [8.686, 9.802, 22.787], [0.337, 6.446, 17.941], [8.548, 2.097, 17.227], [1.682, 8.426, 21.318], [5.361, 4.321, 10.449], [4.116, 4.336, 12.883], [6.869, 0.813, 16.905], [5.18, 1.742, 22.849], [5.182, 3.181, 21.321], [5.186, 8.427, 21.32], [1.676, 6.987, 22.848], [6.933, 9.838, 20.838], [10.428, 5.841, 22.424], [4.859, 7.565, 17.297], [10.243, 3.318, 17.286], [1.683, 3.179, 21.319], [3.43, 5.84, 22.426], [7.215, 3.719, 17.0], [8.68, 1.741, 22.848], [6.934, 4.586, 20.84], [0.016, 9.917, 18.732], [5.486, 5.824, 18.095], [4.655, 2.397, 14.827], [4.038, 6.697, 11.278], [9.737, 1.262, 15.774], [5.42, 0.625, 19.146], [1.305, 7.904, 14.776], [9.866, 2.667, 14.921], [4.085, 5.143, 11.448], [1.129, 4.448, 14.071], [2.401, 6.817, 15.105], [3.452, 4.076, 16.727], [2.862, 1.169, 12.487], [6.191, 4.993, 14.987], [1.636, 7.211, 18.363], [2.228, 5.369, 14.621], [1.782, 2.214, 16.653], [7.164, 0.615, 12.194], [4.94, 2.204, 12.598], [1.261, 8.125, 13.292]]}, "structure_after_r2SCAN": {"cell_angstrom": [10.5, 10.5, 28.0], "elements": "Si O O O O Si Si O O O Si O Si O O Si Si O Si Si O O O O O O O Si O O Si O O O O O O O Si O Si Si O O Si O Si O O O O Si O O O O Si O O O Si O O Si O O Si O O Si Si Si O Hf Hf O O O O O O O O Hf O Hf O O O O O Hf O Hf O Hf O O O O O Hf Hf O O Hf Hf O O O O O Hf Hf O O O O Hf Hf O O O O Hf Hf O O O O Hf Hf O O Hf Hf O Hf Hf O O O Hf O O O O O O Be Be Be Be O O O Be O Th O Th Be", "tags": "000001011011011100101010101100101100001101100101011011011110000110100100221222121111112221212121122121112212111222111122122112111222222112212211111111111111111111", "positions_angstrom": [[2.89, 8.423, 5.722], [7.888, 6.806, 6.07], [8.286, 2.009, 7.048], [9.665, 8.575, 5.574], [4.387, 8.602, 5.146], [7.437, 4.441, 15.505], [6.776, 9.222, 8.603], [3.761, 2.57, 10.023], [0.597, 2.958, 14.621], [8.072, 8.752, 7.739], [1.912, 10.34, 12.048], [0.086, 5.685, 10.229], [1.938, 3.24, 6.789], [7.411, 10.417, 9.481], [3.798, 6.65, 15.479], [9.022, 5.781, 9.852], [1.843, 8.073, 8.263], [3.144, 2.26, 6.309], [7.178, 9.843, 13.284], [1.388, 6.0, 6.263], [6.26, 1.935, 10.347], [4.971, 0.527, 5.556], [3.044, 9.131, 11.883], [1.742, 9.541, 5.364], [8.15, 4.57, 10.489], [8.966, 5.626, 8.258], [8.5, 7.196, 10.47], [6.74, 4.59, 11.306], [0.643, 9.047, 7.722], [0.4, 2.81, 6.484], [0.073, 1.335, 10.14], [2.182, 4.626, 6.026], [6.515, 6.142, 11.718], [0.322, 4.706, 12.666], [7.006, 9.18, 5.311], [5.868, 2.868, 6.001], [1.496, 6.551, 7.795], [10.315, 5.756, 5.966], [2.87, 7.695, 11.18], [6.247, 8.16, 9.742], [8.16, 8.385, 6.145], [7.552, 0.985, 10.658], [8.566, 9.677, 14.066], [10.125, 0.452, 6.094], [8.85, 5.644, 6.635], [0.988, 2.613, 10.542], [0.329, 9.528, 6.184], [2.174, 8.083, 9.791], [4.987, 1.571, 8.06], [0.96, 0.104, 10.719], [1.56, 6.987, 12.039], [9.874, 1.693, 7.066], [9.082, 1.483, 10.772], [6.69, 3.497, 12.461], [2.157, 7.042, 5.286], [6.951, 8.563, 12.305], [7.007, 7.539, 11.067], [2.392, 4.708, 10.802], [5.849, 10.312, 14.138], [5.635, 9.435, 7.476], [4.702, 1.822, 6.468], [6.578, 3.609, 8.362], [3.113, 8.473, 7.339], [1.024, 5.452, 11.498], [0.828, 9.546, 13.026], [1.97, 3.516, 8.374], [2.304, 3.293, 9.916], [10.328, 1.296, 8.55], [8.047, 4.34, 6.17], [5.378, 2.798, 9.245], [7.188, 3.207, 6.892], [5.518, 9.542, 5.863], [3.216, 1.898, 20.918], [10.215, 0.428, 22.312], [-0.047, 9.708, 15.017], [6.711, 1.898, 20.923], [4.96, 4.385, 22.688], [4.966, 6.826, 22.739], [4.851, 8.439, 19.039], [4.967, 9.635, 22.685], [1.342, 0.518, 18.431], [9.894, 8.829, 16.804], [8.526, 8.459, 19.081], [3.482, 10.22, 18.588], [6.736, 8.113, 17.18], [10.068, 4.519, 18.636], [10.212, 4.426, 20.731], [10.21, 7.149, 20.926], [10.22, 9.677, 20.727], [8.333, 3.228, 14.908], [1.468, 9.632, 22.682], [8.619, 7.186, 17.329], [3.213, 4.426, 20.733], [3.388, 4.594, 18.515], [10.213, 1.9, 20.925], [6.661, 4.429, 18.695], [1.348, 8.4, 19.038], [3.213, 7.147, 20.929], [8.461, 4.385, 22.687], [2.86, 6.523, 18.044], [6.718, 7.145, 20.92], [4.948, 0.609, 15.839], [4.038, 4.589, 14.86], [1.52, 3.709, 18.922], [1.467, 1.574, 22.735], [3.216, 0.428, 22.31], [6.733, 9.774, 18.55], [8.459, 6.83, 22.746], [4.179, 9.382, 16.75], [1.546, 0.188, 15.479], [3.595, 1.259, 17.216], [3.219, 9.672, 20.728], [6.714, 5.679, 22.315], [8.462, 3.015, 21.214], [4.945, 3.393, 19.134], [8.59, 0.451, 18.474], [8.267, 5.714, 18.665], [8.264, 5.781, 15.934], [6.712, 0.43, 22.314], [8.463, 8.265, 21.211], [8.375, 3.146, 19.085], [1.461, 4.382, 22.687], [8.467, 9.638, 22.679], [0.135, 6.295, 17.863], [8.338, 1.949, 17.136], [1.463, 8.263, 21.211], [5.343, 4.293, 10.394], [4.04, 4.239, 12.809], [6.646, 0.681, 16.833], [4.961, 1.578, 22.741], [4.962, 3.018, 21.213], [4.966, 8.263, 21.212], [1.457, 6.824, 22.741], [6.714, 9.675, 20.73], [10.209, 5.678, 22.317], [4.676, 7.414, 17.185], [10.02, 3.202, 17.179], [1.464, 3.016, 21.211], [3.21, 5.677, 22.318], [7.012, 3.572, 16.904], [8.461, 1.578, 22.74], [6.714, 4.423, 20.732], [-0.195, 9.767, 18.632], [5.279, 5.671, 17.989], [4.502, 2.324, 14.762], [4.015, 6.643, 11.253], [9.596, 1.111, 15.734], [5.2, 0.44, 19.065], [1.16, 7.748, 14.724], [9.673, 2.501, 14.852], [4.045, 5.092, 11.417], [0.952, 4.292, 13.977], [2.235, 6.64, 15.027], [3.235, 3.914, 16.66], [2.794, 1.092, 12.491], [6.016, 4.875, 14.916], [1.433, 7.073, 18.238], [2.058, 5.189, 14.551], [1.573, 2.101, 16.581], [7.129, 0.581, 12.17], [4.889, 2.128, 12.537], [1.162, 8.018, 13.252]]}, "run_times": ["melt and quench of 2 cells with the learned potential PET-MAD, 64 runs (162 atoms): 2,350 to 7,315 s each on 4 vCPUs (AMD EPYC, Intel Xeon).", "r²SCAN relaxation, 128 runs (162 atoms): 141 to 1,270 s each on 16 vCPUs (AMD EPYC, Intel Xeon).", "HSE06 single point, 4 runs (162 atoms): 645 to 1,052 s each on 16 vCPUs (AMD EPYC, Intel Xeon)."]}